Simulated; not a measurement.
{"formula": "FeNiPdPt", "space_group": "I-4m2", "property": "band gap", "method": {"name": "HSE06, without phonons or spin–orbit coupling", "program": "dft", "known_error": "In our tests HSE06 closed several narrow gaps, of up to 0.3 eV, and an optical one of 0.75 eV. A zero can also be false where the real crystal has a lower symmetry."}, "notes": ["The remaining notes are on the crystal's structure and ground state.", "r²SCAN puts the magnetic metals Cr, Fe and Co too low in energy beside many of their compounds, so one that has been made can seem unstable, most of all where that element is among its competing phases.", "r²SCAN can give a metal moments that are too large, or that the real one lacks, and can choose the wrong order."], "structure": {"cell": {"a": 3.858, "c": 7.201}, "sites": [["Fe", "2a", 0, 0, 0], ["Ni", "2b", 0, 0, 0.5], ["Pd", "2c", 0, 0.5, 0.25], ["Pt", "2d", 0, 0.5, 0.75]], "relaxed_in": "r²SCAN", "starting_structure": "a calculated one from the Alexandria database"}, "values": {"band_gap_eV": 0.0}, "ground_state": {"method": "r²SCAN", "program": "dft", "energy_above_hull_meV_per_atom": 37, "band_gap_eV": 0.0, "band_gap_with_spin_orbit_eV": 0.0, "magnetic_order": "ferromagnetic"}, "notes_on_the_results": {"notes": ["Neither spin has a gap at the Fermi level in HSE06."]}, "run_times": {"this_property": ["HSE06 single point with band energies (4 atoms, 245 k-points, bands at 13 k-points, spin-polarised): 42 min on 16 vCPUs (AMD EPYC).", "HSE06 single point (4 atoms, 245 k-points, spin-polarised): 29 min on 16 vCPUs (AMD EPYC).", "Together these used 19 vCPU-hours."]}}